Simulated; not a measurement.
{"material": "amorphous Zr₂₈Hf₂₇La₂₃Ti₂₂ oxide", "nominal_atomic_percent": {"Hf": 9.36, "La": 7.97, "O": 65.34, "Ti": 7.63, "Zr": 9.71}, "how_its_cells_were_made": "The learned potential PET-MAD-S 1.6 cooled 6 melts of about 100 atoms (starting temperature 4200 to 4500 K) at 94 to 280 K/ps, with its pressure corrected to DFT's, to 45% of their starting temperature, and then to 300 K in a few ps. VASP, in r²SCAN+rVV10 without spin, then relaxed each glass's atoms and volume at 0 K. Springs kept the hot anions from pairing. So fast a quench leaves more disorder than a real glass has, and the composition may really crystallise or unmix.", "cell": "Number 2 of 6. One cell's values scatter about the glass's.", "atoms_in_the_cell": {"Hf": 10, "La": 8, "O": 66, "Ti": 7, "Zr": 10}, "structure": {"method": "A learned potential's quench, last relaxed in r²SCAN+rVV10 by our DFT code.", "cubic_cell_side_angstrom": 11.024, "positions_angstrom": {"Hf": [[8.72, 6.54, 10.93], [2.84, 10.7, 5.27], [7.45, 4.04, 8.48], [10.79, 3.52, 10.9], [0.95, 5.73, 3.37], [2.68, 8.61, 9.83], [6.13, 4.21, 0.75], [10.6, 4.67, 7.75], [8.38, 6.82, 3.36], [1.78, 3.19, 6.02]], "La": [[3.07, 6.77, 6.67], [2.84, 4.66, 9.97], [1.99, 0.63, 8.78], [5.74, 4.63, 4.96], [10.72, 8.72, 7.99], [8.18, 10.04, 4.85], [10.85, 9.04, 0.81], [6.6, 9.21, 1.12]], "O": [[6.67, 2.84, 10.03], [4.96, 0.68, 1.63], [1.34, 6.86, 4.88], [7.24, 7.82, 10.43], [8.1, 1.92, 7.67], [8.9, 7.58, 1.55], [4.82, 5.8, 0.5], [9.35, 3.73, 9.23], [7.14, 2.63, 1.68], [6.97, 1.17, 5.15], [0.23, 1.89, 9.8], [8.68, 4.29, 6.74], [0.6, 4.75, 9.5], [2.3, 6.8, 10.86], [6.07, 9.43, 5.6], [9.8, 2.22, 1.34], [6.46, 10.63, 8.01], [1.07, 9.55, 5.95], [7.1, 5.24, 10.3], [1.84, 7.62, 8.3], [3.73, 8.95, 5.74], [2.81, 5.51, 2.45], [4.28, 3.14, 0.48], [1.62, 3.82, 4.02], [1.35, 4.96, 6.77], [3.78, 3.37, 5.75], [10.05, 6.51, 7.23], [2.02, 10.0, 3.55], [9.93, 5.4, 3.35], [9.7, 0.72, 5.29], [1.5, 1.26, 5.32], [5.96, 3.41, 7.18], [10.01, 2.78, 3.96], [2.46, 9.17, 0.92], [1.46, 3.76, 0.91], [4.58, 8.23, 10.73], [0.89, 7.52, 2.43], [10.7, 0.14, 7.92], [4.4, 8.76, 2.6], [10.11, 7.53, 10.07], [5.23, 8.0, 7.9], [8.47, 8.54, 6.89], [7.53, 6.28, 5.12], [2.71, 2.79, 7.95], [4.02, 0.64, 6.66], [8.84, 10.15, 0.72], [4.28, 0.28, 3.93], [3.12, 0.61, 10.95], [6.43, 0.31, 10.73], [9.5, 4.79, 0.78], [8.69, 0.91, 9.79], [7.37, 0.17, 2.62], [4.31, 5.62, 8.59], [3.55, 9.88, 8.5], [7.27, 5.29, 2.22], [10.54, 10.34, 3.12], [7.17, 6.08, 8.03], [1.01, 9.71, 9.82], [4.84, 1.54, 8.98], [4.73, 6.72, 4.72], [4.81, 3.27, 3.09], [10.85, 2.76, 7.01], [6.88, 8.29, 3.37], [1.98, 1.44, 2.49], [9.63, 8.07, 4.35], [7.52, 3.38, 4.15]], "Ti": [[5.17, 8.41, 4.32], [8.29, 6.79, 6.73], [9.93, 1.58, 8.5], [6.91, 1.02, 9.0], [5.06, 9.66, 7.28], [4.74, 1.39, 10.89], [4.41, 2.35, 7.26]], "Zr": [[8.85, 3.74, 2.55], [8.25, 0.97, 0.79], [6.0, 1.48, 3.38], [0.1, 1.08, 3.8], [3.4, 7.22, 1.4], [5.67, 6.83, 9.55], [2.86, 3.31, 2.38], [3.19, 10.75, 2.02], [8.61, 2.42, 5.63], [0.54, 8.7, 4.23]]}}, "density": {"method": "The volume that VASP's r²SCAN+rVV10 gave after the learned potential's quench.", "known_error": "It was 4% from the measured density (root mean square) in 45 oxide glasses and dense films.", "g_per_cm3": 6.44}, "thermal_conductivity": {"method": "Calculated by the harmonic theory of Allen and Feldman, in r²SCAN+rVV10 without spin, by our plane-wave PAW DFT code. That relaxed the cell's atoms again at its volume, to 0.003 eV/Å, and found its force constants by perturbation theory, at 500 eV and Γ. They were interpolated to 4×4×4 wavevectors, with the long-ranged forces of the Born charges. A mode's diffusivity sums its couplings to the others by the heat flux, and we gave that sum's delta function a Gaussian's standard deviation of 1.1 meV, which is four spacings of the lower half of the modes. The modes have Bose–Einstein statistics, and the structure is frozen at every temperature. Anharmonicity, the long free paths of sound waves, any electrons' heat and a film's interfaces are left out.", "known_error": "It usually reads low, and it failed its check on films. For about 55 bulk oxide glasses at room temperature, it gave a median 0.8 of the measured value, and 0.65 to 1.1 for eight in ten. About a quarter of those were measured as diffusivities, which we multiplied by our own heat capacities. For 19 oxide and nitride films the median was 0.8 too, but that range was 0.5 to 1.6, and it predicted the changes between one laboratory's films no better than assuming none. In–Zn and In–Ga–Zn oxides read 0.45 to 0.75, and no oxide of Hf or Zr could be checked. Other temperatures are nearly unchecked, and the cold values can be much lower still, as Si₃N₄'s was at 100 K.", "at_300_k_w_per_m_k": 0.813, "along_x_y_and_z_at_300_k_w_per_m_k": [0.764, 0.825, 0.851], "by_temperature_w_per_m_k": {"100 K": 0.404, "150 K": 0.559, "200 K": 0.674, "250 K": 0.755, "300 K": 0.813, "400 K": 0.885, "500 K": 0.925, "600 K": 0.949}}, "dielectric_response": {"method": "Perturbation theory in r²SCAN+rVV10 by our DFT code, on a shifted 2×2×2 mesh, with the ions' part from the harmonic modes at Γ. One soft mode can dominate that part in a cell.", "known_error": "These weren't themselves checked against measurements. In 356 oxide cells both constants were a median 2% above those of a method in VASP, whose static constant erred by about 25% against measured oxides. That one was 1.6 to 1.8 times too high for five of nine films with much La or Zr, and only 0.4 to 0.6 of the four highest measured constants, those of Nb₂O₅, SrTa₂O₆, LaLuO₃ and a bismuth borate.", "electronic_dielectric_constant": 4.52, "static_dielectric_constant": 23.3, "mean_born_charges_e": {"Hf": 4.99, "La": 4.38, "O": -2.56, "Ti": 4.72, "Zr": 5.07}}, "notes_on_the_results": {"remarks": ["1 of the 6 melts showed Bragg peaks at first, and ended amorphous only when cooled again, faster."]}, "run_times": ["r²SCAN+rVV10 relaxation, perturbation theory with a field and Allen–Feldman sums in our DFT code (101 atoms): 759 s on 16 vCPUs (AMD EPYC)."]}